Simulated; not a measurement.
{"formula": "BaGa4O7", "space_group": "Pmn2_1", "property": "point defect", "of": {"defect": "Mg on Ga's site", "site": ["Ga", "4b", 0.249, 0.1871, 0.4841]}, "method": {"name": "r²SCAN supercell at one k-point, searched from several starting structures in PBEsol, corrected for its size, and set against HSE06's band edges", "program": "VASP 6.6.1, with our DFT code for the band edges and the permittivity, and pydefect 0.10.1 for the correction", "known_error": "Twenty-four acceptors' levels were 0.26 eV from measured ones on average, and mostly too deep; formation energies were 0.5 eV off for Schottky and Frenkel pairs, nearly all in halides, and a like calculation of neutral oxygen vacancies was 0.8 eV off."}, "notes": ["Each charge's spin was chosen at a k-point that splits degenerate levels, and in PBEsol unless another came close there, so a higher one may be the true one. Only the nearest neighbours are listed, so longer bonds may be left out. HSE06 often makes so wide a gap too narrow, by a few tenths of an eV or, in the widest, by over 2 eV, so levels may lie further from one edge or both than is given, and one just inside the true gap may be missed. The edges' error also passes into the formation energies of charged states, and of those with a shallow or localised carrier.", "The remaining notes are on the crystal's structure and ground state.", "The gap in r²SCAN is typically 20 to 30% too narrow, by our tests."], "caution": "Some of these results are doubtful; see the notes after them.", "structure": {"cell": {"a": 13.109, "b": 5.237, "c": 4.985}, "sites": [["Ba", "2a", 0, 0.1772, 0], ["Ga", "4b", 0.1172, 0.6782, 0.4955], ["Ga", "4b", 0.249, 0.1871, 0.4841], ["O", "2a", 0, 0.8244, 0.3799], ["O", "4b", 0.1265, 0.7232, 0.8597], ["O", "4b", 0.1282, 0.3399, 0.4109], ["O", "4b", 0.2319, 0.8505, 0.3551]], "relaxed_in": "r²SCAN", "starting_structure": "a calculated one from the Alexandria database"}, "values": {"host_band_gap_eV": 4.58, "stable_charges": null, "transition_levels": [{"charges": "+3/+1", "above_valence_band_eV": null, "below_conduction_band_eV": null}, {"charges": "+1/0", "above_valence_band_eV": null, "below_conduction_band_eV": null}, {"charges": "0/-1", "above_valence_band_eV": 1.13, "below_conduction_band_eV": 3.45}], "formation_energy_with_fermi_level_at_valence_band_top_eV": {"+3": 0.62, "+2": 1.26, "+1": null, "0": 2.5, "-1": 3.63}, "formation_energy_with_fermi_level_in_mid_gap_eV": 1.34, "growth_for_these_energies": {"favours_the_defect": "most", "chemical_potentials_from_elements_at_0_K_eV": {"Mg": -5.2, "Ga": -3.58}, "in_equilibrium_with": ["the phases into which the crystal would decompose, in its place", "O₂ gas at 1000 K and 1 bar", "solid Ba₂Ga₆O₁₁ from the Materials Project", "solid BaGa₁₂O₁₉ from the Materials Project", "solid MgGa₂O₄ from OQMD"]}, "unpaired_electrons": {"+3": 2, "+1": 0, "0": 1, "-1": 0}, "capture_of_a_carrier": {"charge_before": 0, "captures": "electron", "zero_phonon_line_eV": 3.45, "relaxation_energy_eV": 1.14, "mean_phonon_energy_meV": 48, "huang_rhys_factor": 23.8, "classical_barrier_to_nonradiative_capture_eV": 1.18, "emission_peak_if_radiative_eV": 2.32, "emission_width_at_300_K_eV": 0.64}}, "ground_state": {"method": "r²SCAN", "program": "our DFT code", "energy_above_hull_meV_per_atom": 37, "magnetic_order": "none"}, "notes_on_the_results": {"notes": ["Charges from +3 to −1 were calculated, in a supercell of 96 atoms whose images lie 10.5 Å apart. There, at one mean-value k-point, away from Γ, VASP relaxed 18 defect structures with PBEsol, and then, with r²SCAN, the best at each charge that the defect held. A relaxation stops, often at its first step in the second functional, once it is predicted to gain under 4 meV more in the first or 8 meV in the second, and that gain is counted. One that runs out of steps may have up to 50 meV left. The size correction (after Kumagai and Oba) uses a static permittivity of 10.8 to 15.2 by axis. Of two sites it is on the one that is lowest at a charge of −1, by 0.29 eV in PBEsol. Its other charges were started only there, and on another site its levels may differ.", "Aligned by the mean electrostatic potential, HSE06's valence-band top lies 0.78 eV below r²SCAN's, and its conduction-band bottom 0.35 eV above r²SCAN's, whose gap is 3.45 eV with the supercell's settings. Unless it is said below, a deep level stays put while those edges move, so its depth changes by that edge's shift.", "At a charge of −1, it has 4 O at 1.91 to 1.97 Å, where Ga had 4 O at 1.81 to 1.89 Å. At a charge of 0, with one unpaired electron and 64% of the atoms' spin on one O, it has 4 O at 1.90 to 1.99 Å, where Ga had 4 O at 1.81 to 1.89 Å. At a charge of +3, with two unpaired electrons and 69% of the atoms' spin on three O, it has 5 O at 1.94 to 2.12 Å, where Ga had 4 O at 1.81 to 1.89 Å (of which 1 O is now 2.94 Å away), and lies 1.4 Å off the site, and one O atom has moved 1.3 Å off its site, and two O have formed a bond of 1.40 Å.", "At a charge of +1 it or the atoms near it can rearrange, but the best such structure that was found misses being stable by 0.35 eV where it comes nearest: it has 4 O at 1.85 to 2.15 Å, where Ga had 4 O at 1.81 to 1.89 Å, and lies 0.5 Å off the site, and one O atom has moved 1.2 Å off its site, and two O have formed a bond of 1.53 Å.", "These energies put the crystal 31 meV per atom above its competing phases of other formulas, so it is taken as level with them, which narrows the chemical potentials' range or fixes them.", "At a charge of 0 the defect can capture an electron from the conduction-band bottom, which frees 3.45 eV. The atoms then move, by 5.5 amu^½ Å in mass-weighted distance, and give 1.14 eV to phonons, so the emission peaks at 2.32 eV. Of that relaxation, 0.39 eV is the correction for the cell's size, mostly for the ions' polarisation beyond it. The motion and its forces are only those within the cell. By the forces that set off that motion, the phonons' mean energy is 48 meV, and so the Huang–Rhys factor is 24. That makes the band 0.55 eV wide at half its height in the cold, and 0.64 eV at 300 K. The two states' parabolas cross 1.2 eV up, which is the classical barrier to capture without light. Any error in HSE06's gap passes into these energies. Stiff modes rule the phonons' mean energy, so the Huang–Rhys factor is a lower bound. In our tests in GaN, this method's emission peaks were 0.15 to 0.9 eV too low.", "The closed shell at a charge of +1 came out unstable beside a stable open one, from whose structure it wasn't started. So a lower form or spin of it may have been missed, and its energy and levels aren't settled.", "These numbers aren't settled, and are only for information. The charges that came out stable are +3, 0 and −1. With the Fermi level at the valence-band top, the formation energy came out at 2.23 eV at a charge of +1. Counted from the valence-band top, the runs put the level (+3/0) at 0.63 eV.", "O₂ is taken as no richer than at 1000 K and 1 bar, and all else is at 0 K. With the Fermi level less than 0.95 eV below the conduction-band bottom its energy is below zero, so it would form until it had pushed the Fermi level back.", "The remaining notes are on the crystal's structure and ground state.", "The crystal lies 37 meV per atom above another structure of this formula, one built by analogy with a form of BaFe₄O₇, in space group P6_3/m."]}, "run_times": {"this_property": ["Our DFT code, r²SCAN single point (24 atoms, 32 k-points): 17 s on 4 vCPUs (AMD EPYC).", "Our DFT code, HSE06 single point (24 atoms, 18 k-points): 84 s on 16 vCPUs (AMD EPYC).", "Our DFT code, r²SCAN single point with band energies (24 atoms, 64 k-points, bands at 4 k-points): 24 s on 4 vCPUs (AMD EPYC).", "Our DFT code, r²SCAN DFPT Γ-point phonons, permittivity and Born charges with their ground state (24 atoms, 32 k-points, further k-points of its own for the field's response): 2.0 min on 16 vCPUs (AMD EPYC).", "pydefect, finite-size charge corrections, 21 runs: 2 to 3 s each on 4 vCPUs (AMD EPYC), summing to 52 s.", "Its runs, timed or not, include those on the perfect crystal, and any on an element, but not those behind its hull of competing phases."]}}